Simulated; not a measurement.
{"material": "amorphous SiO₂/largely crystalline HfO₂ with an oxide layer of 75% Pb and 25% Sr", "family": "dipole layers between amorphous silica and largely crystalline hafnia", "design": {"dopant": "Pb", "codopant": "Sr", "share": 25}, "added_cations_1e14_per_cm2": {"Pb": 5.44, "Sr": 1.81}, "method": "Learned potentials made this structure. NEP89 quenched the two films, and PET-MAD relaxed them, and then, with every mass set to 25 u, melted the middle of the stack at 5000 K, held it at 3200 K for 4.5 ps, cooled it to 1400 K in 9 ps and then to 100 K, and relaxed it. r²SCAN at 500 eV (PAW, Γ point, dipole correction) then relaxed it for up to 12 steps, towards 0.12 eV/Å. Atoms tagged 0 stayed where the potentials put them, and those tagged 2 moved as one body. The undoped stacks' and crystalline oxides' values were calculated beforehand in the DFT code, with the same PAW files. A threshold shift is the vacuum step of a blank, which is the same stack with a layer of HfO₂, less this stack's.", "check_against_measurements": "This method missed its check: for six elements, differences between mean shifts were 0.32 V off, where 0.25 was allowed and predicting no change gives 0.44. That supports a large change's direction, and not its size. The other quantities are unchecked. No measured shift was compared for Pb. Measured with Sr alone, in other stacks: the most negative of five caps of unknown dose (Kirsch et al., Applied Physics Letters, 2008), whose shifts were 0.25 to 0.6 V in size (Sivasubramani et al., VLSI Symposium 2007).", "limits": "There is no silicon channel, gate metal or fixed charge, and the layer was put at the interface by hand. The potentials have no explicit long-range electrostatics. PET-MAD's energies favour large dipoles more than r²SCAN's do, so it probably exaggerates differences between layers. The slab's free faces can set its gap. The melt's height is fixed by an assumed volume for each oxide, which the added thickness mostly repeats.", "note": "This is one small glass. Its step scatters from glass to glass by 0.6 to 1.2 V, depending on the layer, so only the mean of many is a prediction. A state's shares are as the DFT code divides it among the atoms, and another division would give other shares.", "zero_of_the_shifts": "The blank only adds HfO₂ to HfO₂, which should shift nothing, yet its vacuum step lies 0.26 ± 0.05 V from that of the stack with no layer, for an unknown cause. So the zero of these shifts is unsure by about that much, and those from the blank were mostly more negative than the measured ones.", "threshold_shift_of_all_cells_V": {"mean": -1.01, "standard_error": 0.082, "cells": 128, "mean_from_the_stack_with_no_layer": -0.745}, "r2SCAN": {"vacuum_step_hafnia_less_silica_eV": -0.478, "slab_gap_eV": 3.412, "highest_filled_state_shares": {"Si": 0.03, "O": 0.68, "Hf": 0.01, "Sr": 0.0, "Pb": 0.28}, "lowest_empty_state_shares": {"Si": 0.02, "O": 0.4, "Hf": 0.0, "Sr": 0.04, "Pb": 0.53}, "threshold_shift_V": -1.388, "largest_force_left_eV_per_angstrom": 0.107, "dopants": {"Pb": {"effective_coordination_number": 3.12, "oxygen_bond_angstrom": 2.314, "share_of_its_oxygens_on_Si": 0.76, "share_of_its_oxygens_on_Hf": 0.35}, "Sr": {"effective_coordination_number": 4.35, "oxygen_bond_angstrom": 2.445, "share_of_its_oxygens_on_Si": 0.57, "share_of_its_oxygens_on_Hf": 0.71}}, "Si_O_Si_bridges": 41, "oxygens_on_one_Si": 14, "O_O_bonds": 0}, "structure_from_the_learned_potentials": {"cell_angstrom": [10.5, 10.5, 30.0], "elements": "Si O O O O Si O Si O O O O O O O O Si O O O O Si Si O Si Si Si Si O O O O O O O O O Si O O O Si Si O O O Si O Si Si Si Si O O Si O O O O O O O Si Si O O Si Si O Si O O O O O O O Hf O O O O O O Hf Hf Hf Hf Hf Hf Hf O O Hf Hf Hf Hf Hf Hf Hf Hf Hf Hf O O O O O Hf O O O Hf O O Hf O O O O O O O O O O O O O Hf O O Hf O O O O O Hf O O O O O Sr O O O O O Pb O Pb Sr Pb Pb O Pb Pb O", "tags": "0000011001100101111111111000100010000001101111100111010010010100111111102211121211121211122221211111122122122111212211122212221222112222111221121111111111111111", "positions_angstrom": [[9.438, 1.567, 7.582], [3.667, 6.087, 7.742], [10.252, 8.343, 5.962], [7.912, 2.169, 7.735], [0.241, 3.894, 8.863], [1.041, 7.093, 11.478], [7.324, 4.316, 16.01], [0.986, 3.529, 7.49], [6.335, 0.138, 7.497], [7.701, 7.802, 10.496], [4.592, 1.969, 11.626], [3.45, 8.221, 9.265], [4.907, 9.695, 5.605], [1.287, 2.334, 10.987], [9.073, 8.654, 8.461], [0.104, 5.568, 15.203], [10.365, 5.333, 13.649], [9.118, 1.504, 13.316], [1.048, 5.681, 10.604], [6.766, 9.422, 15.106], [2.427, 7.804, 11.589], [6.369, 6.975, 10.973], [7.595, 1.941, 13.209], [0.583, 6.611, 12.962], [10.25, 5.016, 9.882], [6.342, 1.71, 7.852], [2.511, 9.424, 8.675], [1.383, 8.343, 6.165], [10.093, 9.674, 13.92], [2.467, 2.821, 7.612], [5.47, 8.047, 7.545], [5.261, 2.635, 7.036], [7.375, 3.373, 12.559], [9.355, 0.16, 6.802], [1.267, 4.969, 6.816], [10.402, 2.577, 6.726], [9.43, 6.233, 9.202], [3.481, 10.419, 6.017], [10.253, 1.352, 8.976], [1.83, 10.412, 9.768], [5.396, 6.588, 9.735], [2.72, 5.62, 6.495], [7.221, 2.737, 16.251], [9.2, 4.333, 10.911], [6.081, 1.784, 9.484], [6.846, 5.492, 11.413], [1.421, 2.832, 12.599], [7.583, 8.795, 6.217], [6.082, 9.27, 6.681], [5.646, 1.024, 10.892], [3.748, 8.345, 17.143], [9.142, 7.712, 9.745], [2.229, 6.995, 5.731], [10.356, 0.236, 11.452], [9.071, 9.065, 6.873], [2.196, 9.582, 5.446], [1.2, 1.41, 13.409], [1.453, 8.596, 7.771], [3.56, 4.339, 5.829], [5.72, 7.697, 12.248], [3.37, 10.364, 7.657], [10.323, 8.004, 10.819], [4.518, 7.212, 8.554], [3.714, 2.834, 6.516], [5.174, 10.024, 10.654], [0.236, 3.853, 13.103], [10.375, 0.494, 13.083], [8.086, 4.691, 12.023], [2.771, 3.634, 12.791], [0.676, 0.972, 10.264], [6.861, 0.872, 12.174], [3.457, 1.497, 5.586], [0.291, 9.744, 22.527], [3.795, 1.97, 22.735], [2.085, 8.595, 20.826], [8.639, 2.255, 16.965], [9.037, 0.614, 20.64], [7.294, 0.498, 24.116], [5.52, 3.338, 20.844], [7.289, 9.743, 22.529], [2.043, 0.633, 20.707], [7.281, 6.154, 18.742], [2.002, 3.317, 20.894], [5.541, 6.904, 24.547], [7.298, 4.742, 20.418], [3.793, 0.496, 24.114], [9.006, 2.052, 19.157], [7.278, 10.009, 20.411], [1.946, 7.271, 19.232], [2.042, 8.335, 23.012], [9.042, 3.088, 23.031], [9.04, 4.462, 24.5], [2.043, 1.648, 24.551], [9.042, 7.385, 19.101], [5.542, 8.334, 23.011], [0.28, 10.01, 20.397], [2.039, 2.096, 19.295], [5.506, 2.127, 19.093], [5.597, 7.286, 19.204], [3.804, 4.76, 20.436], [3.791, 10.058, 20.393], [7.291, 5.754, 24.126], [3.791, 5.755, 24.125], [5.523, 8.605, 20.812], [9.041, 6.903, 24.546], [5.54, 9.709, 24.478], [5.609, 5.854, 20.681], [2.04, 4.462, 24.5], [5.543, 3.086, 23.032], [1.962, 5.817, 20.684], [7.311, 3.389, 18.965], [0.288, 3.418, 18.845], [0.291, 5.754, 24.124], [5.522, 0.645, 20.586], [3.79, 4.494, 22.546], [0.293, 0.498, 24.114], [7.309, 8.703, 18.828], [7.302, 0.848, 18.847], [3.722, 0.964, 18.833], [0.291, 4.496, 22.545], [5.542, 4.462, 24.5], [7.292, 4.496, 22.545], [0.262, 6.11, 18.778], [0.292, 1.972, 22.736], [9.045, 9.707, 24.479], [2.041, 6.904, 24.545], [0.32, 0.938, 18.858], [3.792, 7.218, 22.73], [0.291, 7.217, 22.728], [9.042, 8.333, 23.012], [9.024, 7.491, 16.943], [9.029, 5.871, 20.567], [2.044, 3.086, 23.031], [9.043, 1.646, 24.553], [7.292, 7.217, 22.728], [7.294, 1.972, 22.737], [9.074, 3.318, 20.858], [5.135, 7.486, 17.109], [0.252, 4.727, 20.425], [5.545, 1.647, 24.554], [2.043, 9.709, 24.48], [3.73, 3.428, 18.922], [9.009, 8.594, 20.834], [3.787, 9.743, 22.526], [9.585, 4.624, 17.051], [3.797, 8.791, 18.767], [7.064, 1.965, 14.738], [3.64, 9.522, 16.098], [2.36, 7.472, 17.158], [0.273, 8.641, 18.923], [3.927, 3.89, 10.993], [5.867, 2.108, 16.959], [0.526, 7.85, 15.692], [6.941, 6.634, 15.882], [7.76, 9.151, 13.08], [8.223, 9.926, 16.817], [3.788, 6.284, 19.09], [4.921, 0.539, 15.2], [3.941, 9.163, 12.322], [8.754, 5.528, 13.257]]}, "structure_after_r2SCAN": {"cell_angstrom": [10.5, 10.5, 30.0], "elements": "Si O O O O Si O Si O O O O O O O O Si O O O O Si Si O Si Si Si Si O O O O O O O O O Si O O O Si Si O O O Si O Si Si Si Si O O Si O O O O O O O Si Si O O Si Si O Si O O O O O O O Hf O O O O O O Hf Hf Hf Hf Hf Hf Hf O O Hf Hf Hf Hf Hf Hf Hf Hf Hf Hf O O O O O Hf O O O Hf O O Hf O O O O O O O O O O O O O Hf O O Hf O O O O O Hf O O O O O Sr O O O O O Pb O Pb Sr Pb Pb O Pb Pb O", "tags": "0000011001100101111111111000100010000001101111100111010010010100111111102211121211121211122221211111122122122111212211122212221222112222111221121111111111111111", "positions_angstrom": [[9.438, 1.567, 7.582], [3.667, 6.087, 7.742], [10.252, 8.343, 5.962], [7.912, 2.169, 7.735], [0.241, 3.894, 8.863], [0.929, 7.034, 11.514], [7.155, 3.713, 15.926], [0.986, 3.529, 7.49], [6.335, 0.138, 7.497], [7.684, 7.777, 10.491], [4.586, 1.567, 11.586], [3.45, 8.221, 9.265], [4.907, 9.695, 5.605], [1.398, 2.242, 10.964], [9.073, 8.654, 8.461], [0.148, 5.262, 15.134], [10.324, 5.18, 13.585], [9.04, 1.792, 13.194], [0.934, 5.613, 10.677], [6.496, 9.148, 15.097], [2.365, 7.611, 11.677], [6.341, 6.954, 10.951], [7.445, 1.804, 13.035], [0.262, 6.614, 12.949], [10.174, 4.97, 9.893], [6.342, 1.71, 7.852], [2.511, 9.424, 8.675], [1.383, 8.343, 6.165], [9.732, 9.861, 13.909], [2.467, 2.821, 7.612], [5.47, 8.047, 7.545], [5.261, 2.635, 7.036], [7.054, 3.234, 12.39], [9.355, 0.16, 6.802], [1.267, 4.969, 6.816], [10.402, 2.577, 6.726], [9.43, 6.233, 9.202], [3.481, 10.419, 6.017], [10.253, 1.352, 8.976], [1.806, 10.355, 9.791], [5.408, 6.538, 9.692], [2.72, 5.62, 6.495], [6.944, 2.141, 16.075], [9.071, 4.226, 10.84], [6.067, 1.763, 9.469], [6.837, 5.5, 11.457], [1.516, 2.723, 12.569], [7.583, 8.795, 6.217], [6.082, 9.27, 6.681], [5.717, 0.784, 10.761], [3.43, 7.667, 16.96], [9.126, 7.708, 9.744], [2.229, 6.995, 5.731], [10.256, 0.288, 11.433], [9.071, 9.065, 6.873], [2.196, 9.582, 5.446], [1.082, 1.384, 13.426], [1.453, 8.596, 7.771], [3.56, 4.339, 5.829], [5.61, 7.639, 12.19], [3.37, 10.364, 7.657], [10.321, 8.025, 10.79], [4.518, 7.212, 8.554], [3.714, 2.834, 6.516], [5.31, 9.803, 10.389], [0.404, 3.868, 12.869], [10.18, 0.617, 13.052], [7.966, 4.51, 11.985], [2.938, 3.339, 12.881], [0.663, 0.945, 10.265], [6.981, 0.659, 11.943], [3.457, 1.497, 5.586], [-0.071, 8.986, 22.331], [3.433, 1.212, 22.539], [1.718, 7.852, 20.624], [8.32, 1.509, 16.749], [8.671, -0.124, 20.425], [6.932, -0.261, 23.92], [5.152, 2.59, 20.642], [6.928, 8.985, 22.333], [1.687, -0.118, 20.507], [6.883, 5.397, 18.597], [1.641, 2.563, 20.688], [5.18, 6.146, 24.351], [6.926, 4.006, 20.231], [3.431, -0.262, 23.918], [8.677, 1.346, 18.997], [6.929, 9.241, 20.215], [1.607, 6.512, 19.064], [1.68, 7.577, 22.816], [8.681, 2.33, 22.835], [8.679, 3.704, 24.305], [1.682, 0.889, 24.355], [8.666, 6.597, 18.903], [5.181, 7.576, 22.815], [-0.082, 9.244, 20.191], [1.685, 1.329, 19.101], [5.149, 1.402, 18.906], [5.225, 6.541, 19.032], [3.439, 4.007, 20.246], [3.452, 9.324, 20.21], [6.93, 4.996, 23.93], [3.43, 4.996, 23.929], [5.16, 7.865, 20.631], [8.68, 6.145, 24.351], [5.179, 8.95, 24.282], [5.224, 5.111, 20.514], [1.678, 3.704, 24.304], [5.181, 2.328, 22.836], [1.618, 5.074, 20.528], [6.961, 2.619, 18.803], [-0.076, 2.662, 18.64], [-0.07, 4.995, 23.928], [5.193, -0.091, 20.373], [3.428, 3.736, 22.35], [-0.069, -0.261, 23.919], [6.956, 7.932, 18.655], [6.955, 0.077, 18.597], [3.378, 0.214, 18.634], [-0.071, 3.737, 22.349], [5.18, 3.704, 24.304], [6.931, 3.738, 22.349], [-0.049, 5.342, 18.616], [-0.069, 1.214, 22.54], [8.683, 8.949, 24.284], [1.679, 6.145, 24.349], [-0.036, 0.174, 18.657], [3.43, 6.46, 22.534], [-0.071, 6.459, 22.532], [8.681, 7.575, 22.816], [8.733, 6.552, 16.826], [8.675, 5.113, 20.378], [1.682, 2.328, 22.835], [8.681, 0.888, 24.357], [6.93, 6.459, 22.533], [6.932, 1.214, 22.541], [8.734, 2.574, 20.671], [4.786, 6.77, 16.926], [-0.093, 3.977, 20.237], [5.183, 0.888, 24.358], [1.681, 8.951, 24.284], [3.379, 2.676, 18.724], [8.674, 7.854, 20.635], [3.426, 8.984, 22.331], [9.505, 3.947, 16.713], [3.475, 8.057, 18.595], [6.787, 1.542, 14.487], [3.363, 8.868, 15.937], [2.023, 6.81, 16.98], [-0.081, 7.885, 18.688], [4.196, 3.626, 11.163], [5.58, 1.51, 16.757], [0.158, 7.478, 15.859], [6.656, 5.993, 15.743], [7.719, 8.922, 13.178], [7.972, 9.48, 16.752], [3.419, 5.519, 18.886], [4.589, 0.013, 15.111], [3.885, 9.117, 12.065], [8.672, 5.121, 13.326]]}, "run_times": ["melt and quench of 2 cells with the learned potential PET-MAD, 64 runs (160 atoms): 2,044 to 4,398 s each on 4 vCPUs (AMD EPYC, Intel Xeon).", "r²SCAN relaxation, 128 runs (160 atoms): 132 to 1,260 s each on 16 vCPUs (AMD EPYC, Intel Xeon).", "HSE06 single point, 4 runs (160 atoms): 402 to 963 s each on 16 vCPUs (AMD EPYC, Intel Xeon)."]}